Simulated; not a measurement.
{"formula": "CuAuO2", "space_group": "P6_3/mmc", "property": "band gap", "method": {"name": "HSE06, without phonons or spin–orbit coupling", "program": "dft", "known_error": "In our tests HSE06 left no gap in two magnets that are measured to have one of about 1 eV or more."}, "notes": ["The calculation keeps the crystal's symmetry, so it could miss a gap that needs orbitals or charges to order, or atoms to pair.", "The remaining notes are on the crystal's structure and ground state.", "Without a U, r²SCAN can turn an insulating oxide or halide with moments into a metal.", "r²SCAN can give a metal moments that are too large, or that the real one lacks, and can choose the wrong order."], "caution": "The crystal's structure or ground state is in some doubt; see the notes after the results.", "values": {"band_gap_eV": 0.0}, "structure": {"cell": {"a": 2.985, "c": 12.142}, "sites": [["Cu", "2a", 0, 0, 0], ["Au", "2c", "1/3", "2/3", 0.25], ["O", "4f", "1/3", "2/3", 0.0836]], "relaxed_in": "r²SCAN", "starting_structure": "a calculated one from the Alexandria database"}, "ground_state": {"method": "r²SCAN", "program": "dft", "energy_above_hull_meV_per_atom": 0, "band_gap_eV": 0.0, "band_gap_with_spin_orbit_eV": 0.0, "magnetic_order": "ferromagnetic", "kind_of_order_is_decided_in_this_method": false}, "notes_on_the_results": {"notes": ["It isn't counted as a half-metal in HSE06: the majority spin has a gap of 2.44 eV, but the Fermi level lies at or beyond its lower edge.", "The remaining notes are on the crystal's structure and ground state.", "The magnetic order is undecided, since the lowest states are too close to rank with confidence.", "A non-collinear magnetic order, of which none was calculated, is likely to be lower."]}, "run_times": {"this_property": ["HSE06 single point with band energies, 2 runs (8 atoms, 243 k-points, bands at 7 k-points, spin-polarised): 27 to 59 s each on 16 vCPUs.", "PBEsol+U single point, 6 runs (8 atoms, 50 k-points, spin-polarised): 8 to 16 s each on 4 vCPUs (Intel Xeon), summing to 62 s.", "PBEsol+U search for the lowest filling of the orbitals (8 atoms, 50 k-points, spin-polarised, light settings): 17 s on 4 vCPUs (Intel Xeon).", "Together these used 28 vCPU-minutes."]}}